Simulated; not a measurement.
{"formula": "KFe2Cl6", "space_group": "P-1", "property": "band gap", "method": {"name": "HSE06, without phonons or spin–orbit coupling", "program": "dft", "known_error": "In our tests on 44 magnetic insulators of 3d metals, HSE06 missed the measured gap, mostly an edge of absorption, by 0.7 eV on average, and was usually too wide."}, "notes": ["Whether the gap is direct is judged in the zone of the magnetic cell, which is twice as large as the crystal's primitive cell and folds its bands.", "The remaining notes are on the crystal's structure and ground state.", "r²SCAN+U+rVV10 can choose the wrong magnetic order, or give one to a crystal that really has none.", "With a U, an order of the d orbitals can distort a crystal far more than it really does."], "caution": "The crystal's structure or ground state is in some doubt; see the notes after the results.", "structure": {"cell": {"a": 5.745, "b": 8.898, "c": 9.522, "alpha": 81.73, "beta": 88.27, "gamma": 76.02}, "sites": [["K", "2i", 0.2468, 0.0736, 0.2807], ["Fe", "2i", 0.0333, 0.3328, 0.6336], ["Fe", "2i", 0.4942, 0.6629, 0.095], ["Cl", "2i", 0.0209, 0.6032, 0.6252], ["Cl", "2i", 0.1243, 0.3171, 0.8975], ["Cl", "2i", 0.2067, 0.0704, 0.6247], ["Cl", "2i", 0.2816, 0.8986, 0.0092], ["Cl", "2i", 0.388, 0.6842, 0.3347], ["Cl", "2i", 0.4795, 0.3989, 0.1472]], "relaxed_in": "r²SCAN+U+rVV10 (U = 2.5 eV on Fe)", "starting_structure": "a calculated one from the Alexandria database"}, "values": {"band_gap_eV": 1.78, "gap_type": "direct", "least_direct_gap_eV": 1.78, "sizes_of_the_largest_moments_within_atomic_spheres_μB": {"Fe": 3.97, "Cl": 0.17}}, "ground_state": {"method": "r²SCAN+U+rVV10", "program": "dft", "energy_above_hull_meV_per_atom": 61, "band_gap_eV": 1.32, "magnetic_order": "antiferromagnetic"}, "notes_on_the_results": {"notes": ["The remaining notes are on the crystal's structure and ground state.", "The crystal's relaxation began in space group C2/c with 18 atoms in the primitive cell, and didn't keep that symmetry.", "Against the structure on which the magnetic orders were first compared, the lowest one's relaxation strains the crystal by up to 8.9% and shifts atoms by up to 1.27 Å."]}, "run_times": {"this_property": ["HSE06 single point with band energies, 2 runs (36 atoms, 8 k-points, bands at 4 k-points, spin-polarised): 56 to 69 s each on 32 vCPUs (AMD EPYC).", "PBEsol+U single point, 2 runs (36 atoms, 4 k-points, spin-polarised): 38 to 39 s each on 4 vCPUs (Intel Xeon).", "PBEsol+U search for the lowest filling of the orbitals (36 atoms, 4 k-points, spin-polarised, light settings): 10 min on 4 vCPUs (Intel Xeon).", "Together these used 1.9 vCPU-hours."]}}